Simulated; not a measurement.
{"formula": "NiInTaSe3", "space_group": "P2_1/m", "property": "electric field gradients and quadrupole couplings", "method": {"name": "r²SCAN", "program": "our DFT code", "known_error": "In our tests on 74 crystals, 83 quadrupole couplings of various elements lay typically 10% from the measured ones, and within 25% four times in five, though small ones can be far off."}, "notes": ["The gradients are for atoms at rest. Vzz is the tensor's principal value of largest size. A coupling is the size of eQVzz/h, for the isotope's tabulated quadrupole moment Q (Stone, IAEA, INDC(NDS)-0833, 2021). A site's number counts its element's sites in the structure's order.", "Spin–orbit coupling is left out, which can move the gradients at and beside In and Ta. In our tests it moved some heavy elements' by next to nothing, and Bi's in Bi₂Se₃ by over half.", "The gradient at Ni is less sure than the known error says. In our repeats of gradients over 0.3 × 10²¹ V/m² that passed our other checks, our DFT code's and VASP's sizes differed by over a quarter at 17 of 48 sites of Ni and 12 of 44 of Ir, against 4% of all others."], "caution": "Some of these results are doubtful; see the notes after them.", "values": {"sites": {"Ni": {"Vzz_1e21_V_per_m2": 2.41, "asymmetry": 0.11, "isotope": "61Ni", "quadrupole_coupling_size_MHz": 9.46, "highest_NQR_line_MHz": 4.74}, "In": {"Vzz_1e21_V_per_m2": -3.94, "asymmetry": 0.87, "Vzz_axis": "at 37° to its shortest bond (to Se)", "isotope": "115In", "quadrupole_coupling_size_MHz": 73.5, "highest_NQR_line_MHz": 11.5}, "Ta": {"Vzz_1e21_V_per_m2": -10.2, "asymmetry": 0.57, "isotope": "181Ta", "quadrupole_coupling_size_MHz": 785, "highest_NQR_line_MHz": 162}, "Se1": {"Vzz_1e21_V_per_m2": -12.6, "asymmetry": 0.07}, "Se2": {"Vzz_1e21_V_per_m2": 7.73, "asymmetry": 0.01}, "Se3": {"Vzz_1e21_V_per_m2": -2.06, "asymmetry": 0.94}}}, "structure": {"cell": {"a": 8.233, "b": 3.597, "c": 9.888, "beta": 111.49}, "sites": [["Ni", "2e", 0.0248, 0.25, 0.1117], ["In", "2e", 0.4654, 0.25, 0.7939], ["Ta", "2e", 0.9649, 0.25, 0.6844], ["Se", "2e", 0.1765, 0.25, 0.942], ["Se", "2e", 0.2649, 0.25, 0.3334], ["Se", "2e", 0.8344, 0.25, 0.3858]], "relaxed_in": "r²SCAN", "starting_structure": "a calculated one from the Alexandria database"}, "ground_state": {"method": "r²SCAN", "program": "our DFT code", "energy_above_hull_meV_per_atom": 87, "magnetic_order": "none"}, "notes_on_the_results": {"notes": ["By Löwdin's projections, In's p orbital along the axis of Vzz holds 0.38 electrons, and the two across it 0.33 each on average. These counts move charge from anions to cations, so they compare only between sites with like neighbours, and to about 0.03 electron. In our tests an imbalance of under 0.2 electron followed the gradient poorly.", "At Ni, Ta, Se1, Se2 and Se3, a coarser mesh of k-points may change the gradient by up to a quarter, or by 0.04 × 10²¹ V/m² where it is small.", "Where the asymmetry is near 1, Vzz's sign and axis say little.", "The remaining notes are on the crystal's structure and ground state.", "The ground state's bands, in r²SCAN, touch or overlap only slightly, and that functional can close a real gap."]}, "run_times": {"this_property": ["Our DFT code, r²SCAN single point with electric field gradients, 2 runs (12 atoms): 18 s (320 k-points) and 34 s (700 k-points) on 16 vCPUs (AMD EPYC).", "Our DFT code, r²SCAN single point (12 atoms, 320 k-points): 27 s on 16 vCPUs (AMD EPYC).", "Together these used 21 vCPU-minutes."]}}